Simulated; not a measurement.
{"formula": "CsNaTcI6", "space_group": "P312", "property": "band gap", "method": {"name": "HSE06, without phonons or spin–orbit coupling", "program": "dft", "known_error": "In our one test on a magnet of a 4d or 5d metal HSE06's gap was about 2 eV wider than the measured one, and in 44 magnetic insulators of 3d metals it missed by 0.7 eV on average."}, "notes": ["Whether the gap is direct is judged in the zone of the magnetic cell, which is twice as large as the crystal's primitive cell and folds its bands.", "Spin–orbit coupling, which is left out, may change this gap.", "The remaining notes are on the crystal's structure and ground state.", "r²SCAN+rVV10 can choose the wrong magnetic order, or give one to a crystal that really has none."], "caution": "The crystal's structure or ground state is in some doubt; see the notes after the results.", "structure": {"cell": {"a": 7.645, "c": 8.29}, "sites": [["Cs", "1a", 0, 0, 0], ["Na", "1d", "1/3", "2/3", 0.5], ["Tc", "1f", "2/3", "1/3", 0.5], ["I", "6l", 0.3809, 0.0369, 0.6937]], "relaxed_in": "r²SCAN+rVV10", "starting_structure": "a calculated one from the Alexandria database"}, "values": {"band_gap_eV": 2.21, "gap_type": "direct", "least_direct_gap_eV": 2.21, "band_gap_with_spin_orbit_eV": null}, "ground_state": {"method": "r²SCAN+rVV10", "program": "dft", "energy_above_hull_meV_per_atom": 101, "band_gap_eV": 1.47, "band_gap_with_spin_orbit_eV": 1.24, "magnetic_order": "antiferromagnetic"}, "notes_on_the_results": {"notes": ["HSE06 with spin–orbit coupling isn't set up here for magnets. The change that the coupling makes in r²SCAN+rVV10 would leave a gap of 1.98 eV, but what it does to this partly filled shell there needn't hold in HSE06.", "The remaining notes are on the crystal's structure and ground state.", "The ground state's band edges weren't searched for again with spin–orbit coupling, so its gap with that may be too wide."]}, "run_times": {"this_property": ["HSE06 single point with band energies (18 atoms, 12 k-points, bands at 4 k-points, spin-polarised): 3.5 min on 32 vCPUs (Intel Xeon)."]}}